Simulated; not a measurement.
{"formula": "Na2CaNpO4", "space_group": "P2/m", "property": "magnetic ground state among collinear orders", "method": {"name": "r²SCAN+U (U = 1 eV on Np)", "program": "dft", "known_error": "Our tests don't give its error for the magnetic order of a compound of Np or Pu, and it can choose the wrong order, or give one to a crystal that really has none."}, "notes": ["The moments are spins alone, and a site's is that within a sphere whose radius is about 0.4 of its atom's shortest bond.", "The values with spin–orbit coupling rest on a further run, with no atom moved and the spins started along c. All the others leave it out. A small change in an actinide's spin doesn't show that the coupling matters little.", "The moments on neptunium are the spins alone, without the orbital moment, which opposes the spin and is usually as large or larger. The real moments on neptunium, and their order, may be quite different, or they may vanish."], "caution": "Some of these results are doubtful; see the notes after them.", "structure": {"cell": {"a": 5.819, "b": 3.483, "c": 5.926, "beta": 109.18}, "sites": [["Na", "1a", 0, 0, 0], ["Na", "1f", 0, 0.5, 0.5], ["Ca", "1e", 0.5, 0.5, 0], ["Np", "1g", 0.5, 0, 0.5], ["O", "2m", 0.2872, 0, 0.7438], ["O", "2n", 0.2807, 0.5, 0.2723]], "relaxed_in": "r²SCAN+U (U = 1 eV on Np)", "starting_structure": "a calculated one from the Alexandria database"}, "values": {"magnetic_order": "ferromagnetic", "kind_of_order_is_decided_in_this_method": false, "net_moment_μB_per_formula_unit": 3.0, "magnetisation_T": 0.31, "site_moments_μB": {"Np": 2.57}, "with_spin_orbit": {"sizes_of_spin_moments_μB": {"Np": 2.44}, "net_spin_moment_μB_per_formula_unit": 2.87}, "without_it_on_the_same_k_points": {"sizes_of_spin_moments_μB": {"Np": 2.57}, "net_spin_moment_μB_per_formula_unit": 3.0}, "list_of_orders": [{"order": "spins opposed in all of the Np–Np pairs at 3.48 Å, all at 5.82 Å and none at 5.93 Å", "energy_meV_per_magnetic_atom": -0.4}, {"order": "spins opposed in all of the Np–Np pairs at 3.48 Å, all at 5.82 Å and all at 5.93 Å", "energy_meV_per_magnetic_atom": -0.4}, {"order": "spins opposed in all of the Np–Np pairs at 3.48 Å, none at 5.82 Å and all at 5.93 Å", "energy_meV_per_magnetic_atom": -0.4}, {"order": "spins opposed in all of the Np–Np pairs at 3.48 Å, none at 5.82 Å and none at 5.93 Å", "energy_meV_per_magnetic_atom": -0.3}, {"order": "parallel spins", "energy_meV_per_magnetic_atom": 0}]}, "ground_state": {"method": "r²SCAN+U", "program": "dft", "energy_above_hull_meV_per_atom": 9}, "notes_on_the_results": {"notes": ["By their coarse meshes of k-points, the list's energies can be several meV off.", "The lowest orders that were compared lie within 1 meV per magnetic atom of each other, so in this method the crystal would order only below about 10 K, if at all, unless other pairs of spins couple more strongly.", "The magnetic order is undecided, since the lowest states are too close to rank with confidence. One of them has opposed spins and no net moment, and the values are for another.", "No state is clearly lower than this one, of those found from ten collinear starts. The list's distances and energies, per Np, are from rougher runs with fewer k-points, on the structure relaxed from parallel spins. With the full k-points, and relaxed only where that promised a gain, the best other state lies 0.3 meV per Np lower. That is so slight that parallel spins are shown by convention. The gap depends on the order: in r²SCAN+U and on the same k-points, another state, with opposed spins and no net moment, has a gap that is 0.34 eV wider. The list leaves out further states, from −0.1 up.", "The electrons with a U may settle in several states, and this is the lowest that a search found in this cell."]}}